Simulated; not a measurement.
{"formula": "TiV2O7", "space_group": "Pa-3", "property": "phonon spectrum", "method": {"name": "harmonic phonons by finite displacements in r²SCAN", "program": "The DFT code for the forces and phonopy 4.13 for the interpolation, with our own scripts for the force constants and sums", "known_error": "In our tests of r²SCAN on insulators without moments, the highest optical frequency at Γ, without any longitudinal shift, was typically 1.3% from the measured one (91 crystals) and the entropy at 298 K 1.2% (62), with nine in ten within about 6 and 4%, but one soft polar mode was 30% too low."}, "notes": ["The force constants are from frozen waves at 4 distinct wavevectors, on a superlattice that is at least 17 Å across.", "The LO–TO splitting is from Born charges and ε∞ found by perturbation theory with r²SCAN.", "The sums over the modes are given whether or not the crystal survives to each temperature, and leave out anharmonicity and thermal expansion.", "An instability between the calculated wavevectors could be missed, as could a weak one to a uniform strain.", "The Debye temperature is that of a Debye spectrum with the same mean frequency, and can lie far from the usual one, which rests on the sound waves.", "The remaining notes are on the crystal's structure and ground state.", "In our tests on thirteen oxides of pentavalent V, the gap in r²SCAN was from 13% narrower than the measured one to 30% wider, and more often wider."], "caution": "Some of these results are doubtful; see the notes after them.", "values": {"has_imaginary_modes": null, "highest_frequency_cm-1": 1050, "optical_frequencies_at_gamma_cm-1": [67, 67, 67, 67, 67, 69, 88, 88, 88, 104, 110, 110, 110, 111, 111, 111, 125, 125, 142, 142, 142, 171, 171, 171, 176, 176, 176, 189, 189, 200, 203, 203, 203, 219, 219, 219, 228, 228, 248, 248, 248, 256, 256, 256, 268, 268, 268, 270, 284, 284, 288, 288, 288, 297, 297, 297, 297, 303, 303, 303, 305, 305, 306, 306, 306, 347, 347, 347, 357, 357, 361, 361, 375, 375, 375, 386, 386, 386, 388, 405, 405, 405, 407, 407, 407, 498, 506, 506, 506, 710, 710, 710, 715, 744, 744, 764, 764, 764, 770, 770, 770, 777, 777, 783, 783, 783, 972, 972, 972, 993, 1000, 1000, 1000, 1023, 1049, 1049, 1049], "frequencies_at_zone_boundary_cm-1": {"R": [1, 1, 1, 1, 82, 82, 82, 82, 89, 89, 89, 89, 90, 90, 90, 90, 113, 113, 113, 113, 152, 152, 152, 152, 198, 198, 198, 198, 200, 200, 200, 200, 212, 212, 212, 212, 217, 217, 217, 217, 238, 238, 238, 238, 245, 245, 245, 245, 262, 262, 262, 262, 270, 270, 270, 270, 303, 303, 303, 303, 323, 323, 323, 323, 329, 329, 329, 329, 369, 369, 369, 369, 370, 370, 370, 370, 375, 375, 375, 375, 390, 390, 390, 390, 415, 415, 415, 415, 533, 533, 533, 533, 712, 712, 712, 712, 759, 759, 759, 759, 775, 775, 775, 775, 783, 783, 783, 783, 982, 982, 982, 982, 993, 993, 993, 993, 1048, 1048, 1048, 1048], "M": [21, 21, 21, 21, 59, 59, 59, 59, 84, 84, 84, 84, 115, 115, 115, 115, 137, 137, 137, 137, 162, 162, 162, 162, 177, 177, 177, 177, 195, 195, 195, 195, 213, 213, 213, 213, 228, 228, 228, 228, 238, 238, 238, 238, 254, 254, 254, 254, 259, 259, 259, 259, 278, 278, 278, 278, 300, 300, 300, 300, 322, 322, 322, 322, 337, 337, 337, 337, 346, 346, 346, 346, 375, 375, 375, 375, 380, 380, 380, 380, 388, 388, 388, 388, 416, 416, 416, 416, 517, 517, 517, 517, 715, 715, 715, 715, 764, 764, 764, 764, 768, 768, 768, 768, 781, 781, 781, 781, 978, 978, 978, 978, 998, 998, 998, 998, 1048, 1048, 1048, 1048], "X": [36, 36, 52, 52, 69, 69, 76, 76, 84, 84, 85, 85, 96, 96, 113, 113, 116, 116, 133, 133, 139, 139, 154, 154, 182, 182, 193, 193, 198, 198, 206, 206, 213, 213, 217, 217, 220, 220, 227, 227, 228, 228, 247, 247, 248, 248, 256, 256, 259, 259, 274, 274, 278, 278, 289, 289, 301, 301, 309, 309, 312, 312, 315, 315, 315, 315, 317, 317, 354, 354, 360, 360, 369, 369, 373, 373, 374, 374, 381, 381, 383, 383, 398, 398, 412, 412, 424, 424, 507, 507, 509, 509, 716, 716, 717, 717, 753, 753, 762, 762, 765, 765, 774, 774, 778, 778, 781, 781, 974, 974, 979, 979, 994, 994, 1008, 1008, 1043, 1043, 1050, 1050]}, "dispersion_cm-1": {"(ζ, 0, 0)": {"ζ = 0": [0, 0, 0, 67, 67, 67, 67, 69, 69, 89, 89, 91, 104, 110, 110, 111, 111, 111, 120, 125, 125, 142, 142, 143, 171, 171, 171, 176, 176, "…", 993, 1000, 1000, 1023, 1029, 1049, 1049, 1049], "ζ = 1/4*": [22, 31, 52, 62, 62, 67, 67, 71, 74, 82, 86, 87, 92, 108, 111, 112, "…", 1017, 1036, 1048, 1050, 1050], "ζ = 1/2": [36, 36, 52, 52, 69, 69, 76, 76, 84, 84, 85, 85, 96, 96, 113, 113, 117, 117, 133, 133, 139, 139, 154, 154, 182, 182, 193, 193, 198, 198, "…", 979, 979, 994, 994, 1008, 1008, 1043, 1043, 1050, 1050]}, "(ζ, ζ, 0)": {"ζ = 0": [0, 0, 0, 67, 67, 67, 67, 69, 69, 89, 89, 91, 104, 110, 110, 111, 111, 111, 120, 125, 125, 142, 142, 143, 171, 171, 171, 176, 176, "…", 993, 1000, 1000, 1023, 1029, 1049, 1049, 1049], "ζ = 1/4*": [18, 26, 42, 51, 52, 59, 68, 71, 82, 85, 86, 95, 97, 105, 117, "…", 1011, 1038, 1049, 1049, 1050], "ζ = 1/2": [21, 21, 21, 21, 59, 59, 59, 59, 84, 84, 84, 84, 115, 115, 115, 115, 137, 137, 137, 137, 162, 162, 162, 162, 177, 177, 177, 177, 195, 195, 195, 195, 213, 213, 213, 213, 228, 228, 228, 228, 238, 238, 238, 238, 254, 254, 254, 254, 259, 259, 259, 259, 278, 278, 278, 278, 300, 300, 300, 300, "…", 768, 768, 768, 768, 781, 781, 781, 781, 978, 978, 978, 978, 998, 998, 998, 998, 1048, 1048, 1048, 1048]}, "(ζ, ζ, ζ)": {"ζ = 0": [0, 0, 0, 67, 67, 67, 67, 69, 69, 89, 89, 91, 104, 110, 110, 111, 111, 111, 120, 125, 125, 142, 142, 143, 171, 171, 171, 176, 176, "…", 993, 1000, 1000, 1023, 1029, 1049, 1049, 1049], "ζ = 1/4*": [33, 33, 35, 44, 54, 54, 58, 66, 66, 70, 96, 96, 105, 105, 117, 123, 123, 123, 137, 149, 149, 155, 155, "…", 998, 998, 1007, 1040, 1049, 1049, 1050], "ζ = 1/2": [2, 2, 2, 2, 82, 82, 82, 82, 89, 89, 89, 89, 90, 90, 90, 90, 113, 113, 113, 113, 152, 152, 152, 152, 198, 198, 198, 198, 200, 200, 200, 200, 212, 212, 212, 212, 217, 217, 217, 217, 238, 238, 238, 238, 245, 245, 245, 245, 262, 262, 262, 262, 270, 270, 270, 270, 303, 303, 303, 303, "…", 775, 775, 775, 775, 783, 783, 783, 783, 982, 982, 982, 982, 993, 993, 993, 993, 1048, 1048, 1048, 1048]}}, "density_of_states": {"bin_width_cm-1": 100, "percent_of_modes": [10, 15, 23, 22, 3, 3, 0, 13, 0, 5, 5]}, "mean_frequency_cm-1": 395, "mean_frequency_by_element_cm-1": {"Ti": 268, "V": 425, "O": 404}, "debye_temperature_of_the_mean_frequency_K": 757, "widest_gap_cm-1": 189, "branch_groups": [{"branches": 88, "range_cm-1": [0, 467], "kinetic_energy_percent": {"O": 71, "V": 17, "Ti": 13}}, {"branches": 4, "range_cm-1": [498, 533], "kinetic_energy_percent": {"V": 69, "O": 22}}, {"branches": 4, "range_cm-1": [710, 723], "kinetic_energy_percent": {"O": 73, "V": 25}}, {"branches": 12, "range_cm-1": [744, 783], "kinetic_energy_percent": {"O": 60, "V": 37}}, {"branches": 12, "range_cm-1": [972, 1050], "kinetic_energy_percent": {"O": 89}}], "zero_point_energy_meV_per_atom": 73.4, "vibrational_free_energy_meV_per_atom": {"50 K": 73, "100 K": 71, "200 K": 61, "298 K": 43, "600 K": -46, "1000 K": -217}, "vibrational_entropy_J_per_K_mol_atoms": {"50 K": 2.1, "100 K": 5.9, "200 K": 13.9, "298 K": 20.5, "600 K": 35.0, "1000 K": 46.9}, "isochoric_heat_capacity_J_per_K_mol_atoms": {"50 K": 3.3, "100 K": 8.2, "200 K": 14.8, "298 K": 18.3, "600 K": 22.5, "1000 K": 24.0}, "isochoric_specific_heat_at_298_K_J_per_g_K": 0.699, "mean_on_site_force_constant_N_per_m": {"Ti": 280, "V": 767, "O": 238}, "rms_displacement_along_one_axis_at_298_K_Å": null, "rms_displacement_along_one_axis_at_0_K_Å": null}, "structure": {"cell": {"a": 8.566}, "sites": [["Ti", "4a", 0, 0, 0], ["V", "8c", 0.3812, 0.3812, 0.3812], ["O", "4b", 0.5, 0.5, 0.5], ["O", "24d", 0.0643, 0.6933, 0.4013]], "relaxed_in": "r²SCAN", "starting_structure": "a calculated one from the Materials Project"}, "ground_state": {"method": "r²SCAN", "program": "dft", "energy_above_hull_meV_per_atom": 0, "magnetic_order": "none"}, "notes_on_the_results": {"notes": ["No mode is imaginary at the wavevectors that were calculated. Between them the interpolation dips to 17i cm⁻¹ in a few modes, which is probably its own error.", "The mode of 1 cm⁻¹ at R is within the calculation's noise of zero, and so might be imaginary.", "The optical frequencies at Γ are without the shift of the longitudinal modes, which takes none above the highest.", "The zone's boundary is listed only where a wave doubles the cell. The softest mode there has 77% of its kinetic energy on O and 23% on V. O moves furthest.", "The displacements are unsettled and may be far off, and the sums at 50 to 200 K are less sure than the rest, since they rest on the longest waves, which the interpolation makes too soft.", "The dispersion's lines are in the reciprocal axes of the conventional cell, and run from Γ up to the wave that doubles the primitive cell. A point with * is interpolated, which is least sure for the lowest branches, and can make a real mode imaginary. At ζ = 0 the longitudinal modes have their shift for that direction. Here the interpolation may well make the lowest modes too soft. Only the lowest and the highest modes are listed, and … stands for the rest."]}, "run_times": {"this_property": ["r²SCAN single point, 48 runs: from 13 s (40 atoms, 4×4×4 k-mesh) to 3.7 min (80 atoms, 32 k-points) on 16 vCPUs (AMD EPYC), summing to 88 min.", "r²SCAN DFPT permittivity and Born charges with their ground state (40 atoms, 32 k-points, further k-points of its own for the field's response): 4 s on one H100 GPU.", "phonopy, phonon spectrum and thermal properties from given force constants (40 atoms): 6 s on 4 vCPUs (AMD EPYC).", "phonopy, phonon density of states from given force constants (40 atoms): 2 s on 4 vCPUs (AMD EPYC).", "phonopy, phonon dispersion from given force constants (40 atoms): 2 s on 4 vCPUs (AMD EPYC).", "Together these used 23 vCPU-hours and 4 s of an H100."]}}